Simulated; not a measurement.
{"formula": "RbPt2Se3", "space_group": "R-3m", "property": "relaxed structure and formation energy", "method": {"name": "r²SCAN+rVV10", "program": "our DFT code", "known_error": "On compounds with a large volume per atom in our tests, it missed measured formation enthalpies by 0.06 eV per atom and volumes by 1.7% on average. Its competing phases and elements may have used any of our builds. Put on one zero, their energies agreed within 0.13 meV per atom in nine of ten, but about one magnetic run in fifty ended in another state."}, "notes": ["A learned potential took the relaxation's first steps, and DFT finished it. No distortion of lower symmetry was looked for, except any that an order of spins or orbitals brings, so the crystal may be unstable against one.", "The values with spin–orbit coupling rest on a further run, with no atom moved. All the others leave it out. In our tests on six compounds, our DFT code and VASP differed by 0.01 eV per atom on average in the coupling's effect on the formation energy.", "The hull is built from a list of measured and predicted phases of these elements, in the same method. Most of those were relaxed by a learned potential and then loosely by DFT, which in a few left the potential's cell as it was.", "In our tests the cohesive energies of 22 transition metals missed by 0.4 eV per atom on average, and a compound carries its elements' errors in proportion.", "A label such as Pt1 counts that element's sites, in the structure's order.", "The formation energy is relative to bcc Rb, fcc Pt and trigonal Se.", "The gap in r²SCAN+rVV10 is typically 20 to 30% too narrow, by our tests.", "With spin–orbit coupling a gap in r²SCAN+rVV10 is usually too narrow, so it needn't be nearer the real one than the gap without."], "structure": {"cell": {"a": 7.387, "c": 19.98}, "sites": [["Rb", "6c", 0, 0, 0.1999], ["Pt", "3a", 0, 0, 0], ["Pt", "9e", 0.5, 0, 0], ["Se", "18h", 0.1626, 0.8374, 0.6038]], "relaxed_in": "r²SCAN+rVV10", "before_relaxation": {"source": "a calculated one from the Materials Project", "space_group": "R-3m", "cell": {"a": 7.437, "c": 20.522}, "sites": [["Rb", "6c", 0, 0, 0.1997], ["Pt", "3a", 0, 0, 0], ["Pt", "9e", 0.5, 0, 0], ["Se", "18h", 0.1624, 0.8376, 0.6061]]}}, "values": {"formation_energy_eV_per_atom": -0.727, "energy_above_hull_meV_per_atom": 0, "cohesive_energy_eV_per_atom": 4.26, "band_gap_eV": 1.12, "gap_is_direct": true, "least_direct_gap_eV": 1.12, "density_g_per_cm3": 7.52, "volume_Å3_per_atom": 26.23, "magnetic_order": "none", "formation_energy_with_spin_orbit_eV_per_atom": -0.705, "band_gap_with_spin_orbit_eV": 0.96, "least_direct_gap_with_spin_orbit_eV": 0.96, "dimensions_of_bonding": 3, "is_polar": false, "nearest_neighbours_Å": {"Pt–Se": 2.45, "Rb–Pt": 3.41}, "neighbours": {"Rb": "3 Pt at 3.41 Å and 9 Se (3 at 3.50 and 6 at 3.95 Å) [3 more Se at 4.44 Å]", "Pt1": "6 Se at 2.52 Å [PtSe₆ octahedron, angles 83 to 97°]", "Pt2": "4 Se at 2.45 Å and 2 Rb at 3.41 Å [PtSe₄ square, angles 85 to 95°]", "Se": "3 Pt (2 at 2.45 and 1 at 2.52 Å) and 3 Rb (1 at 3.50 and 2 at 3.95 Å)"}, "shortest_distances_of_other_pairs_Å": {"Pt–Pt": 3.69}, "lowest_mixture_of_other_formulas": [{"formula": "Rb2Pt3Se4", "space_group": "Fddd", "share_of_atoms": 0.75, "formation_energy_eV_per_atom": -0.765, "structure_is_by_analogy": true}, {"formula": "PtSe2", "space_group": "P-3m1", "share_of_atoms": 0.25, "formation_energy_eV_per_atom": -0.443, "structure_is_from": "the Materials Project"}], "energy_above_that_mixture_meV_per_atom": -42}, "notes_on_the_results": {"notes": ["Through its 6 Se, Pt1 shares edges with 6 Pt. Through its 4 Se, Pt2 shares edges with 2 Pt, and corners with 4 Pt (Pt–Se–Pt 98°). That count leaves out Rb.", "Another structure of this formula, one built by analogy with a form of NaPt₂Se₃, in space group P6_3mc, lies 3 meV per atom above the crystal, which counts as a tie, and has nearly the same volume.", "The relaxed crystal is itself among the listed phases, one from the Materials Project, and the Materials Project or the COD lists a sample in its space group.", "No moments survive from a start with parallel spins.", "The band gap is direct, at the zone-boundary point k = (0, 0.5, 1). Here k is in the reciprocal axes of the conventional cell."]}, "run_times": {"relaxation_and_ground_state": ["Our DFT code, r²SCAN+rVV10 single point, 3 runs (12 atoms): from 7 s (25 k-points) to 14 s (5×5×5 k-mesh) on 4 vCPUs (AMD EPYC), summing to 33 s.", "Our DFT code, r²SCAN+rVV10 relaxation (12 atoms, 3×3×3 k-mesh, 5 steps): 19 s on 4 vCPUs (AMD EPYC).", "Our DFT code, r²SCAN+rVV10 single point with band energies (12 atoms, 3×3×3 k-mesh, bands at 40 k-points): 7 s on 16 vCPUs (AMD EPYC).", "Our DFT code, r²SCAN+rVV10 single point with band energies (12 atoms, 3×3×3 k-mesh, bands at 16 k-points): 11 s on 4 vCPUs (AMD EPYC).", "Our DFT code, r²SCAN+rVV10+SOC single point with band energies, 2 runs (12 atoms, 25 k-points): 11 s (bands at 10 k-points) and 11 s (with a search for the band edges over many further k-points) on 16 vCPUs (AMD EPYC).", "Together these used 12 vCPU-minutes."]}}